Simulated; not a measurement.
{"formula": "Cs2BaAs2O6", "space_group": "C2/m", "property": "relaxed structure and formation energy", "method": {"name": "r²SCAN", "program": "dft", "known_error": "On oxides and halides in our tests, it missed measured formation enthalpies by 0.07 eV per atom and volumes by 1% on average. Its competing phases and elements may have used any of our builds. Put on one zero, their energies agreed within 0.13 meV per atom in nine of ten, but about one magnetic run in fifty ended in another state."}, "notes": ["A learned potential took the relaxation's first steps, and DFT finished it. No distortion of lower symmetry was looked for, except any that an order of spins or orbitals brings, so the crystal may be unstable against one.", "The hull is built from a list of measured and predicted phases of these elements, in the same method. Most of those were relaxed by a learned potential and then loosely by DFT, which in a few left the potential's cell as it was.", "A label such as O1 counts that element's sites, in the structure's order.", "The formation energy is relative to bcc Cs, bcc Ba, black As (not its usual form) and O₂ molecules.", "Our list of phases has no other structure of this formula, so none was compared.", "The gap in r²SCAN is typically 20 to 30% too narrow, by our tests."], "structure": {"cell": {"a": 11.315, "b": 6.464, "c": 7.577, "beta": 123}, "sites": [["Cs", "4i", 0.2175, 0, 0.6978], ["Ba", "2a", 0, 0, 0], ["As", "4i", 0.4539, 0, 0.3119], ["O", "4i", 0.2765, 0, 0.1809], ["O", "8j", 0.0161, 0.2835, 0.2646]], "relaxed_in": "r²SCAN", "before_relaxation": {"source": "a calculated one from the Alexandria database", "space_group": "C2/m", "cell": {"a": 11.429, "b": 6.548, "c": 7.717, "beta": 122.47}, "sites": [["Cs", "4i", 0.2164, 0, 0.6945], ["Ba", "2a", 0, 0, 0], ["As", "4i", 0.4542, 0, 0.3116], ["O", "4i", 0.2762, 0, 0.1811], ["O", "8j", 0.0179, 0.282, 0.2657]]}}, "values": {"formation_energy_eV_per_atom": -1.997, "energy_above_hull_meV_per_atom": 41, "cohesive_energy_eV_per_atom": 4.38, "band_gap_eV": 4.29, "gap_is_direct": true, "least_direct_gap_eV": 4.29, "density_g_per_cm3": 4.64, "volume_Å3_per_atom": 21.13, "magnetic_order": "none", "dimensions_of_bonding": 3, "is_polar": false, "nearest_neighbours_Å": {"As–O": 1.69, "Ba–O": 2.65, "Cs–O": 3.19}, "neighbours": {"Cs": "9 O (2 at 3.19, 3 at 3.34 and 4 at 3.35 Å) [2 more O at 4.00 Å]", "Ba": "6 O at 2.65 Å [BaO₆ octahedron]", "As": "3 O at 1.69 Å and 1 As at 2.45 Å", "O1": "1 As at 1.69 Å, 1 Ba at 2.65 Å and 3 Cs (1 at 3.34 and 2 at 3.35 Å)", "O2": "1 As at 1.69 Å, 1 Ba at 2.65 Å and 3 Cs (1 at 3.19, 1 at 3.34 and 1 at 3.35 Å)"}, "shortest_distances_of_other_pairs_Å": {"Cs–As": 3.75}, "lowest_mixture_of_other_formulas": [{"formula": "CsBaAsO4", "space_group": "Pnma", "share_of_atoms": 0.636, "formation_energy_eV_per_atom": -2.275, "structure_is_by_analogy": true}, {"formula": "CsAsO2", "space_group": "Pbcm", "share_of_atoms": 0.364, "formation_energy_eV_per_atom": -1.622, "structure_is_by_analogy": true}], "energy_above_that_mixture_meV_per_atom": 41}, "notes_on_the_results": {"notes": ["Through its 6 O, Ba shares corners with 6 As. Through its 3 O, As shares corners with 3 Ba. That count leaves out Cs.", "No moments survive from a start with parallel spins.", "The band gap is direct, at the zone-boundary point k = (1, 0, −0.5). The valence bands are as high at the zone-boundary point k = (0, 0, 0.5), to within 0.01 eV. Here k is in the reciprocal axes of the conventional cell."]}, "run_times": {"relaxation_and_ground_state": ["The learned potential PET-MAD, first guess at the structure, which DFT may not use (11 atoms): 9 s on 4 vCPUs (AMD EPYC).", "r²SCAN single point, 2 runs (11 atoms): 20 s (45 k-points, spin-polarised) and 25 s (180 k-points) on 4 vCPUs (Intel Xeon).", "r²SCAN relaxation (11 atoms, 45 k-points, 5 steps): 20 s on 4 vCPUs (Intel Xeon).", "r²SCAN single point with band energies (11 atoms, 45 k-points, bands at 109 k-points): 8 s on 16 vCPUs (Intel Xeon).", "r²SCAN single point with band energies (11 atoms, 45 k-points, bands at 39 k-points): 21 s on 4 vCPUs (Intel Xeon).", "Together these used 8.5 vCPU-minutes."]}}